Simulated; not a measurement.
{"formula": "SrCa2Sb2", "space_group": "P-3m1", "property": "spin–orbit splittings at the band edges", "method": {"name": "r²SCAN with spin–orbit coupling", "program": "dft", "known_error": "In our tests on 11 semiconductors with no atom heavier than tellurium, r²SCAN's split-off energies were typically 5% under the measured ones (in Carrier and Wei, arXiv:cond-mat/0403409), while its gaps are usually too narrow, and its spin splittings have had only one test against measurement (Sakano et al., arXiv:1205.3005)."}, "notes": ["The bands, and so the gap, were made self-consistent with spin–orbit coupling, with no atom moved.", "The crystal has an inversion, which with time reversal keeps every level twofold, so no band's spins are split.", "The remaining notes are on the crystal's structure and ground state.", "The gap in r²SCAN+rVV10 is typically 20 to 30% too narrow, by our tests."], "caution": "Some of these results are doubtful; see the notes after them.", "values": {"r²SCAN_gap_without_the_coupling_eV": 1.52, "r²SCAN_gap_with_the_coupling_eV": 1.46, "valence_top_at": "Γ", "conduction_bottom_at": "M", "valence_spin_splitting_meV": 0, "valence_spin_splitting_coefficient_α_eV_Å": 0, "conduction_spin_splitting_meV": 0, "conduction_spin_splitting_coefficient_α_eV_Å": 0}, "structure": {"cell": {"a": 5.117, "c": 7.925}, "sites": [["Sr", "1a", 0, 0, 0], ["Ca", "2d", "1/3", "2/3", 0.3538], ["Sb", "2d", "1/3", "2/3", 0.7624]], "relaxed_in": "r²SCAN+rVV10", "starting_structure": "a calculated one, made by putting other elements into a structure from the Materials Project or the Crystallography Open Database and relaxing it with the learned potential PET-OMat"}, "ground_state": {"method": "r²SCAN+rVV10", "program": "dft", "energy_above_hull_meV_per_atom": 0, "magnetic_order": "none"}, "notes_on_the_results": {"notes": ["Without the coupling, the valence edge at Γ has three levels within 480 meV. With it, the second pair of levels there lies 396 meV lower than the first, and the third 794 meV lower. The closest fit to one threefold level has a split-off energy of 489 meV. That doesn't count as a value, since levels so far apart may be unrelated, and fit by chance.", "Without the coupling, the conduction edge isn't a threefold level that lies clear of the other bands, so it gets no split-off energy."]}, "run_times": {"this_property": ["r²SCAN single point, 2 runs (5 atoms): 5 s (75 k-points) and 8 s (288 k-points) on 4 vCPUs (AMD EPYC).", "r²SCAN single point with band energies, 2 runs (5 atoms, 75 k-points): 8 s (bands at 60 k-points) and 8 s (bands at 12 k-points) on 4 vCPUs (AMD EPYC).", "r²SCAN+SOC single point with band energies (5 atoms, 75 k-points, with a search for the band edges over many further k-points): 6 s on 16 vCPUs (AMD EPYC).", "Together these used 3.5 vCPU-minutes."]}}